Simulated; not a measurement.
{"formula": "GaSb", "space_group": "F-43m", "property": "point defect", "of": {"defect": "C on Sb's site"}, "method": {"name": "r²SCAN+rVV10 supercell at one k-point, searched from several starting structures in PBEsol, corrected for its size, and set against HSE06's band edges, with the energies of the states that are stable or nearly so from a larger supercell of 128 atoms", "program": "VASP 6.6.1, with our DFT code for the band edges and the permittivity, and pydefect 0.10.1 for the correction", "known_error": "Twenty-four acceptors' levels were 0.26 eV from measured ones on average, and mostly too deep; formation energies were 0.5 eV off for Schottky and Frenkel pairs, nearly all in halides, and a like calculation of neutral oxygen vacancies was 0.8 eV off; those tests had no larger supercell, with which 21 acceptors' error fell from 0.22 to 0.16 eV."}, "notes": ["Only the nearest neighbours are listed, so longer bonds may be left out.", "The remaining notes are on the crystal's structure and ground state.", "Without spin–orbit coupling, a narrow gap in r²SCAN+rVV10 of a compound of Sb, Te, Hg or Tl can be too wide as well as too narrow.", "With spin–orbit coupling a gap in r²SCAN+rVV10 is usually too narrow, so it needn't be nearer the real one than the gap without."], "structure": {"cell": {"a": 6.104}, "sites": [["Ga", "4a", 0, 0, 0], ["Sb", "4c", 0.25, 0.25, 0.25]], "relaxed_in": "r²SCAN+rVV10", "starting_structure": "a calculated one from the Materials Project"}, "values": {"host_band_gap_eV": 0.87, "stable_charges": [0, -1], "transition_levels": [{"charges": "0/-1", "above_valence_band_eV": 0.02, "below_conduction_band_eV": 0.86, "kind": "shallow acceptor"}], "formation_energy_with_fermi_level_at_valence_band_top_eV": {"0": 2.38, "-1": 2.4}, "formation_energy_with_fermi_level_in_mid_gap_eV": 1.96, "growth_for_these_energies": {"favours_the_defect": "most", "chemical_potentials_from_elements_at_0_K_eV": {"C": 0.0, "Sb": -0.41}, "in_equilibrium_with": ["elemental C", "elemental Ga"]}}, "ground_state": {"method": "r²SCAN+rVV10", "program": "our DFT code", "energy_above_hull_meV_per_atom": 0, "magnetic_order": "none"}, "notes_on_the_results": {"notes": ["Charges from +1 to −1 were calculated, in a supercell of 54 atoms whose images lie 12.9 Å apart. There, at one mean-value k-point, away from Γ, VASP relaxed six defect structures with PBEsol, and then, with r²SCAN+rVV10, the best at each charge that the defect held. A relaxation stops, often at its first step in the second functional, once it is predicted to gain under 4 meV more in the first or 8 meV in the second, and that gain is counted. One that runs out of steps may have up to 50 meV left. The size correction (after Kumagai and Oba) uses a static permittivity of 16.2. Across a direct gap of only 0.52 eV that permittivity may be too large, and so the correction too small.", "Aligned by the mean electrostatic potential, HSE06's valence-band top lies 0.14 eV below r²SCAN+rVV10's, and its conduction-band bottom 0.23 eV above r²SCAN+rVV10's, whose gap is 0.50 eV with the supercell's settings. These values leave out spin–orbit coupling, which narrows the ground state's gap by 0.22 eV. Unless it is said below, a deep level stays put while those edges move, so its depth changes by that edge's shift.", "With r²SCAN+rVV10, VASP also relaxed the states that are stable or nearly so in a larger supercell, of 128 atoms whose images lie 17.3 Å apart, and corrected them likewise. That changed their energies by −0.24 eV at −1. The results include those changes, while the structures and any other state's energy are the first cell's. Counting from the valence-band top, the first cell alone gave (0/−1) shallow, about 0.016 eV from the valence-band top by a hydrogen-like model. A still larger cell might move the formation energy by up to as much again, either way.", "The level (0/−1) is shallow: no deeper state of its hole was found by a search that began in PBEsol, and a hydrogen-like model with a calculated band mass of 0.31 free-electron masses binds it by roughly 0.016 eV.", "At a charge of −1, it has 4 Ga at 2.10 Å, where Sb had 4 Ga at 2.64 Å."]}, "run_times": {"this_property": ["Our DFT code, r²SCAN single point, 2 runs (2 atoms): 3 s (6×6×6 k-mesh) and 4 s (9×9×9 k-mesh) on 4 vCPUs (AMD EPYC).", "Our DFT code, r²SCAN single point with band energies, 3 runs (2 atoms, 7×7×7 k-mesh): from 3 s (bands at 9 k-points) to 5 s (bands at 83 k-points) on 4 vCPUs (AMD EPYC), summing to 12 s.", "Our DFT code, HSE06 single point with band energies (2 atoms, 7×7×7 k-mesh, bands at 3 k-points): 19 s on 16 vCPUs (AMD EPYC).", "Our DFT code, r²SCAN DFPT Γ-point phonons, permittivity and Born charges with their ground state (2 atoms, 9×9×9 k-mesh, 9×9×9 k-mesh for the density and further k-points of its own for the field's response): 13 s on 4 vCPUs (AMD EPYC).", "pydefect, finite-size charge corrections, 6 runs: 2 to 3 s each on 4 vCPUs (AMD EPYC), summing to 14 s.", "Its runs, timed or not, include those on the perfect crystal, and any on an element, but not those behind its hull of competing phases."]}}